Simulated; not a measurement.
{"conductor": "RuAl (CsCl type)", "space_group": "Pm-3m (221)", "shape": "a free-standing (100) film with both faces ending in Al", "atoms_in_the_bare_cut's_repeat": "Al4Ru3", "nominal_thickness_nm_at_r²SCAN's_lattice": 1.04, "series": ["The (100) films of RuAl (CsCl type) with both faces ending in Al", "Conductors' bare films of about 1.15 nm in thickness"], "about": "The ballistic conductance counts the channels that are open along the current, with the atoms at rest. It's the most that this perfect periodic structure could pass, with ideal contacts, and isn't a resistivity: a real line conducts far less once it's longer than a mean free path, and roughness can scatter its surface's states most.", "method": "Plane-wave PAW DFT in VASP, in r²SCAN, PBEsol, RPBE and PBEsol+SOC, at 450 eV, with the datasets Al and Ru_pv, about 15 Å of vacuum and no dipole correction. The structure is r²SCAN's, and in PBEsol and RPBE it's scaled evenly to that method's own bulk volume, without being relaxed again. PBEsol+SOC adds spin–orbit coupling to PBEsol's converged potential, without further self-consistency. The self-consistent run, which gives the work function, has a Gaussian smearing of 0.06 eV, and k-points that span 60 Å or more. In its fixed potential we took the bands and their slopes at 1561 k-points in r²SCAN, on a mesh that is 4 times as fine near the Fermi level. Our own script then continued each level linearly across its cell of that mesh, found the chemical potential at 300 K, and averaged the number of open channels over the electrons' energies. The bulk's values are calculated likewise, along the same direction. The nominal thickness is that of a layer that holds the conductor's atoms at the bulk's mean volume for an atom. The excess energy is at 0 K, over as much of the bulk crystal as its atoms make, with the rest as Al metal. That is a lower bound, as the conductor may form a richer compound before it can stand beside that element. 1 fΩ m² is 10⁻¹⁵ Ω m², and one quantum is 77.5 µS.", "structure_found_by": "It's a flat cut through the crystal. It keeps r²SCAN's bulk lattice along its plane, in the shortest repeat. PBEsol relaxed all its atoms, both as cut and from a shaken start with no symmetry. The shaken one ended no lower, to within 4 meV, so r²SCAN then relaxed the other. Longer repeats and other packings weren't searched, so it needn't be the lowest form, and a real film might reconstruct or break up. r²SCAN's relaxation has 0.1 eV of smearing, and k-points that span 40 Å or more. With those it also tried a start with parallel moments and one with mixed signs. No moment of 0.1 μB stayed that lowers the cell by 3 meV, so the final runs start with no spin.", "tests": "Our sums gave free electrons' exact conductance within 1% in one, two and three dimensions, but they can miscount at a node or a small gap, usually upwards, unless the mesh there is very fine. Several metals' bulk conductances are within about 1% of those that a second code, our DFT code, gave by another method, and CoSi's and CuAl2's within 3%. A finer mesh moved most tested bulks' by at most about 1%. In seven films, of Cu, Ru, Mo, NiAl, MoP, CoSi and NbAs, a cutoff of 600 eV, 5 Å more vacuum, denser k-points or a finer mesh for the bands moved r²SCAN's conductance by at most 1.1%, its excess energy by 0.4% and its work function by 0.03 eV (0.7%). ", "lab_check": "The conductance hasn't been checked against measurements. The work functions missed our check, on 24 clean faces of ten elements, in films of 1.5 nm or more, against Derry, Kern and Worth's recommended values (as arXiv:1902.07811 quotes them). On average r²SCAN's were 0.28 eV (5.9%) off, PBEsol's 0.20 eV (4.2%) and RPBE's 0.41 eV (8.7%), mostly too low, where our mark was 5%. Their changes between faces were 38 to 43% off, against a mark of 35%, though about 89% had the right sign.", "results": {"r²SCAN": {"ballistic_conductance_along": {"[010]": {"in_quanta_of_2e2_over_h_per_nm_of_width": 10.2, "per_area_of_the_cross_section_per_fOhm_m2": 0.756, "the_bulk's_per_fOhm_m2": 1.27, "over_the_bulk's": 0.597, "quanta_with_the_chemical_potential_shifted_by_eV": {"-0.2": 14.1, "-0.1": 12.2, "+0.1": 9.25, "+0.2": 8.54}, "conductivity_over_the_bulk's_if_all_states_had_one_lifetime": 0.605}, "[011]": {"in_quanta_of_2e2_over_h_per_nm_of_width": 10.1, "per_area_of_the_cross_section_per_fOhm_m2": 0.747, "the_bulk's_per_fOhm_m2": 1.36, "over_the_bulk's": 0.549, "quanta_with_the_chemical_potential_shifted_by_eV": {"-0.2": 13.9, "-0.1": 12.2, "+0.1": 9.1, "+0.2": 8.36}, "conductivity_over_the_bulk's_if_all_states_had_one_lifetime": 0.605}}, "density_of_states_at_the_chemical_potential_per_eV_and_atom_of_the_conductor": 0.387, "the_bulk's_density_of_states": 0.773, "work_function_eV": 3.2, "excess_energy_eV_per_atom": 0.104, "excess_energy_per_nominal_surface_J_m2": 0.66}, "PBEsol": {"lengths_scaled_by": 0.9978, "ballistic_conductance_along": {"[010]": {"in_quanta_of_2e2_over_h_per_nm_of_width": 10.9, "per_area_of_the_cross_section_per_fOhm_m2": 0.808, "the_bulk's_per_fOhm_m2": 1.28, "over_the_bulk's": 0.631, "quanta_with_the_chemical_potential_shifted_by_eV": {"-0.2": 14.5, "-0.1": 13.3, "+0.1": 9.2, "+0.2": 8.38}, "conductivity_over_the_bulk's_if_all_states_had_one_lifetime": 0.592}, "[011]": {"in_quanta_of_2e2_over_h_per_nm_of_width": 10.7, "per_area_of_the_cross_section_per_fOhm_m2": 0.799, "the_bulk's_per_fOhm_m2": 1.37, "over_the_bulk's": 0.583, "quanta_with_the_chemical_potential_shifted_by_eV": {"-0.2": 14.3, "-0.1": 13.2, "+0.1": 8.94, "+0.2": 8.11}, "conductivity_over_the_bulk's_if_all_states_had_one_lifetime": 0.592}}, "density_of_states_at_the_chemical_potential_per_eV_and_atom_of_the_conductor": 0.532, "the_bulk's_density_of_states": 0.794, "work_function_eV": 3.25, "excess_energy_eV_per_atom": 0.133, "excess_energy_per_nominal_surface_J_m2": 0.84}, "RPBE": {"lengths_scaled_by": 1.0125, "ballistic_conductance_along": {"[010]": {"in_quanta_of_2e2_over_h_per_nm_of_width": 10.4, "per_area_of_the_cross_section_per_fOhm_m2": 0.763, "the_bulk's_per_fOhm_m2": 1.24, "over_the_bulk's": 0.615, "quanta_with_the_chemical_potential_shifted_by_eV": {"-0.2": 14.3, "-0.1": 12.9, "+0.1": 9.01, "+0.2": 8.19}, "conductivity_over_the_bulk's_if_all_states_had_one_lifetime": 0.595}, "[011]": {"in_quanta_of_2e2_over_h_per_nm_of_width": 10.3, "per_area_of_the_cross_section_per_fOhm_m2": 0.751, "the_bulk's_per_fOhm_m2": 1.33, "over_the_bulk's": 0.566, "quanta_with_the_chemical_potential_shifted_by_eV": {"-0.2": 14.1, "-0.1": 12.8, "+0.1": 8.75, "+0.2": 7.93}, "conductivity_over_the_bulk's_if_all_states_had_one_lifetime": 0.595}}, "density_of_states_at_the_chemical_potential_per_eV_and_atom_of_the_conductor": 0.513, "the_bulk's_density_of_states": 0.855, "work_function_eV": 3.14, "excess_energy_eV_per_atom": 0.098, "excess_energy_per_nominal_surface_J_m2": 0.6}, "PBEsol+SOC": {"lengths_scaled_by": 0.9978, "ballistic_conductance_along": {"[010]": {"in_quanta_of_2e2_over_h_per_nm_of_width": 10.9, "per_area_of_the_cross_section_per_fOhm_m2": 0.812, "the_bulk's_per_fOhm_m2": 1.26, "over_the_bulk's": 0.642, "quanta_with_the_chemical_potential_shifted_by_eV": {"-0.2": 14.3, "-0.1": 13.3, "+0.1": 9.16, "+0.2": 8.33}, "conductivity_over_the_bulk's_if_all_states_had_one_lifetime": 0.593}, "[011]": {"in_quanta_of_2e2_over_h_per_nm_of_width": 10.6, "per_area_of_the_cross_section_per_fOhm_m2": 0.788, "the_bulk's_per_fOhm_m2": 1.34, "over_the_bulk's": 0.589, "quanta_with_the_chemical_potential_shifted_by_eV": {"-0.2": 13.8, "-0.1": 13.0, "+0.1": 8.71, "+0.2": 7.83}, "conductivity_over_the_bulk's_if_all_states_had_one_lifetime": 0.593}}, "density_of_states_at_the_chemical_potential_per_eV_and_atom_of_the_conductor": 0.545, "the_bulk's_density_of_states": 0.787}}, "agreement_on_the_conductance_per_area": {"[010]": {"range_across_methods_as_percent_of_their_mean": 7, "it_is": "below the bulk's in every method"}, "[011]": {"range_across_methods_as_percent_of_their_mean": 7, "it_is": "below the bulk's in every method"}}, "inside_the_film": {"about": "In r²SCAN. The shares of the conductance along [010] weigh each state by its projections on the atoms' spheres, which favour d orbitals.", "layers": 7, "spacings_of_the_top_layers_in_the_bulk_and_here_A": [[1.492, 1.226], [1.492, 1.565], [1.492, 1.475]], "percent_of_the_conductance_by_layer_from_the_top": [["Al", 1.9], ["Ru", 25.7], ["Al", 1.4], ["Ru", 42.1], ["Al", 1.4], ["Ru", 25.7], ["Al", 1.9]]}, "structure_in_r²SCAN": {"repeat_A": [[2.983, 0.0, 0.0], [0.0, 2.983, 0.0]], "currents'_directions": {"[010]": [1.0, 0.0, 0.0], "[011]": [0.707, 0.707, 0.0]}, "atoms_A": [["Al", 1.492, 1.492, 7.684], ["Ru", 2.983, 2.983, 8.91], ["Al", 1.492, 1.492, 10.475], ["Ru", 2.983, 2.983, 11.95], ["Al", 1.492, 1.492, 13.425], ["Ru", 2.983, 2.983, 14.99], ["Al", 1.492, 1.492, 16.216]]}, "run_times": ["r²SCAN relaxation of a bulk crystal, in VASP, 3 runs (1 to 2 atoms): 12 to 28 s each on 16 vCPUs (AMD EPYC).", "r²SCAN bands of a bulk crystal, in VASP (2 atoms): 431 s on 16 vCPUs (Intel Xeon).", "PBEsol relaxation of a bulk crystal, in VASP, 4 runs (1 to 2 atoms): 6 to 12 s each on 16 vCPUs (AMD EPYC, Intel Xeon).", "PBEsol bands of a bulk crystal, in VASP (2 atoms): 132 s on 16 vCPUs (Intel Xeon).", "RPBE relaxation of a bulk crystal, in VASP, 4 runs (1 to 2 atoms): 6 to 16 s each on 16 vCPUs (AMD EPYC).", "RPBE bands of a bulk crystal, in VASP (2 atoms): 176 s on 16 vCPUs (Intel Xeon).", "PBEsol bands with spin–orbit coupling of a bulk crystal, in VASP (2 atoms): 924 s on 16 vCPUs (AMD EPYC).", "PBEsol relaxation of a film, in VASP, 2 runs (7 atoms): 83 to 165 s each on 16 vCPUs (AMD EPYC, Intel Xeon).", "r²SCAN relaxation of a film, in VASP (7 atoms): 167 s on 16 vCPUs (AMD EPYC).", "r²SCAN single point of a film, in VASP, 2 runs (7 atoms): 188 to 233 s each on 16 vCPUs (AMD EPYC, Intel Xeon).", "r²SCAN bands of a film, in VASP (7 atoms): 3,374 s on 16 vCPUs (AMD EPYC).", "r²SCAN single point of a bulk crystal, in VASP, 2 runs (1 to 2 atoms): 20 to 62 s each on 16 vCPUs (AMD EPYC, Intel Xeon).", "PBEsol bands of a film, in VASP (7 atoms): 835 s on 16 vCPUs (AMD EPYC).", "PBEsol single point of a bulk crystal, in VASP, 2 runs (1 to 2 atoms): 5 to 20 s each on 16 vCPUs (AMD EPYC).", "RPBE bands of a film, in VASP (7 atoms): 711 s on 16 vCPUs (Intel Xeon).", "RPBE single point of a bulk crystal, in VASP, 2 runs (1 to 2 atoms): 37 to 64 s each on 16 vCPUs (AMD EPYC).", "PBEsol bands with spin–orbit coupling of a film, in VASP (7 atoms): 3,512 s on 16 vCPUs (AMD EPYC)."]}